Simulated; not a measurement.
{"material": "P4₂/mnm IrO₂(110) on P4₁32 Mo₃Al₂C(100)", "family": "joints between two conductors", "design": {"substrate": "Mo3Al2C", "film": "IrO2", "fit": 1}, "method": "One abrupt interface between two stoichiometric slabs in vacuum, at 0 K, with the film strained to the substrate. Indices are on the axes of each space group's standard setting. Each crystal was relaxed beforehand in r²SCAN+rVV10 in VASP. The learned potential PET-MAD ranked its faces and endings, and with D3 chose the arrangement, and but for magnetic metals and some other magnets set the film's thinning and inner displacements and each slab's far face, which DFT holds as they are. r²SCAN+rVV10 in our DFT code (PAW, 480 eV, dipole correction) relaxed up to 6 Å on each side of the interface, and the same atoms of each slab alone, for up to three pairs of endings. The values are those of the pair with the highest work of separation less the cost of its two cuts, which is the potential's less what the bare slabs gain in DFT.", "check_against_measurements": {"summary": "The works were compared with published values for 30 pairs. The 6 pairs of solid elements, whose values rest on estimated surface energies, were 0.27 J/m² off (root mean square), but the 24 of a metal on a carbide, nitride or boride, mostly measured as liquid drops and then raised by 28% (the median by which the solid metals' calculated surface energies exceed their liquids' measured surface tensions), were 1.3 J/m² too high on average, and their differences hardly beat predicting none (1.15 against 1.26 J/m²). The work functions of 41 faces, nearly all of elements, were 0.31 eV off, and 0.11 eV too low on average. Works between other compounds, and the distance, are unchecked. About a fifth of the library was added after this comparison: most of its magnets, ordered alloys and semimetals, every crystal of over 24 atoms, and those with Pr, Nd or a noble gas.", "properties": {"work of separation": {"bar": "missed, with an error in a change of 1.18 J/m², against a bar of 0.45 and 1.44 for predicting no change", "least_change_taken_as_resolved": "1.45 J/m²"}, "contact potential": {"bar": "missed, with an error in a change of 0.41 eV, against a bar of 0.30 and 0.82 for predicting no change", "least_change_taken_as_resolved": "0.45 eV"}}}, "warnings": ["Nothing tests how far the two crystals would react in time, or whether this interface could be grown. Other faces, endings or oxygen contents can give very different values."], "substrate": {"formula": "Mo3Al2C", "space_group": "P4_132", "lattice_lengths_A": [6.846, 6.846, 6.846], "face": "(100)", "cells_in_the_ending": 1, "outer_planes_before_relaxing": "MoAl, MoC at 0.5 Å, MoAl at 1.0 Å, MoAl at 1.8 Å", "on_the_relaxed_bare_face": "each element's outermost atom lies at a depth of 0.0 Å for Al, 0.1 Å for Mo and 0.5 Å for C", "bare_work_function_eV": 4.32}, "film": {"formula": "IrO2", "space_group": "P4_2/mnm", "lattice_lengths_A": [4.47, 4.47, 3.159], "face": "(110)", "cells_in_the_ending": 1, "outer_planes_before_relaxing": "O, Ir₂O₂ at 1.2 Å, O at 2.4 Å", "on_the_relaxed_bare_face": "each element's outermost atom lies at a depth of 0.0 Å for O and 1.2 Å for Ir", "note": "The lattice lengths are the unstrained crystal's, and the bare levels the strained film's.", "bare_work_function_eV": 6.01}, "fit": "5 cells of IrO₂(110) on 2 of Mo₃Al₂C(100), with [1-11] along [010], in 93.7 Å² and 204 atoms; the film is strained by −3.1% and −3.1% in the plane and +1.4% along its normal", "values": {"work_of_separation_J_per_m2": 3.78, "shortest_distance_across_A": 1.42, "contact_potential_eV": 1.69}, "standard_errors": {"work_of_separation_J_per_m2": 0.05, "contact_potential_eV": 0.01, "shortest_distance_across_A": 0.2}, "definitions": {"work_of_separation_J_per_m2": "The energy to part the interface into two relaxed slabs, with the film still strained.", "shortest_distance_across_A": "The shortest distance between an atom of the substrate and one of the film.", "contact_potential_eV": "The film's work function less the substrate's, on the bare faces that join.", "standard_errors": "Rough allowances for tied endings, a field in a slab, charge in r²SCAN's bands or a semimetal's gap on the k-mesh. They aren't statistical, and leave out the method's own error."}, "search": ["the learned potential PET-MAD, with D3's dispersion, relaxed 48 placings of 3 pairs of endings, and has a work of separation of 3.90 J/m² for this one", "Mo₃Al₂C ends, before relaxing and in one cell of its face, in MoAl, MoC at 0.5 Å, MoAl at 1.0 Å, MoAl at 1.8 Å", "IrO₂ ends, before relaxing and in one cell of its face, in O, Ir₂O₂ at 1.2 Å, O at 2.4 Å"], "other_endings": ["in the same DFT with Mo₃Al₂C ending in MoC, MoAl at 0.5 Å, MoAl at 1.3 Å, MoC at 1.7 Å, which ranks 0.01 J/m² behind: contact potential +1.69 eV and work of separation 3.89 J/m², with a bare work function of 4.32 eV for Mo₃Al₂C and O–Al nearest across (its joined cell's furthest atom, of C, moved 1.52 Å; less sure, for a rearranged joined cell and a rearranged bare slab)", "in the same DFT with Mo₃Al₂C ending in MoAl, MoAl at 0.9 Å, MoC at 1.3 Å, MoAl at 1.8 Å, which ranks 0.10 J/m² behind: contact potential +1.67 eV and work of separation 3.76 J/m², with a bare work function of 4.34 eV for Mo₃Al₂C and O–Al nearest across (its joined cell's furthest atom, of Al, moved 1.15 Å)", "another pair of endings ties with the first, in this ranking or in the potential's alone, so its values could have come first"], "bonding": "shortest distance across 1.42 Å (O–C, the film's atom first); contacts within 1.17 times their covalent radii and 0.7 Å of both atoms' shortest: O–C 1.1 per nm² at 1.42 Å, O–Al 5.3 per nm² at 1.84–1.94 Å, O–Mo 9.6 per nm² at 2.01–2.46 Å, Ir–C 1.1 per nm² at 2.13 Å, Ir–Al 3.2 per nm² at 2.44–2.51 Å, Ir–Mo 3.2 per nm² at 2.51–3.42 Å", "structure": {"cell_A": [[6.846, 0.0, 0.0], [0.0, 13.693, 0.0], [0.0, 0.0, 38.4]], "symbols": "Mo Al Mo C Al Mo Mo Al Mo C Al Mo Mo Al Mo C Al Mo Mo Al Mo C Al Mo Mo Al Mo C Al Mo Mo Al Mo C Al Mo Mo Al Mo C Al Mo Mo Al Mo C Al Mo Mo Al Mo C Al Mo Mo Al Mo C Al Mo Mo Al Mo C Al Mo Mo Al Mo C Al Mo Mo Al Mo C Al Mo Mo Al Mo C Al Mo O Ir Ir O O O O Ir Ir O O O O Ir Ir O O O O Ir Ir O O O O Ir Ir O O O O Ir Ir O O O O Ir Ir O O O O Ir Ir O O O O Ir Ir O O O O Ir Ir O O O O Ir Ir O O O O Ir Ir O O O O Ir Ir O O O O Ir Ir O O O O Ir Ir O O O O Ir Ir O O O O Ir Ir O O O O Ir Ir O O O O Ir Ir O O O O Ir Ir O O O", "substrate_atoms": 84, "positions_from_the_learned_potential_A": [[3.25, 2.55, 7.24], [5.69, 1.26, 7.2], [1.37, 0.5, 7.93], [4.32, 4.15, 7.54], [0.6, 3.22, 7.8], [5.71, 5.45, 8.16], [2.71, 4.86, 8.74], [3.89, 0.49, 8.85], [4.86, 3.08, 9.39], [0.84, 5.83, 9.08], [2.16, 2.25, 9.71], [6.52, 0.75, 9.87], [0.32, 4.38, 10.45], [4.65, 5.63, 10.59], [2.03, 6.55, 10.98], [6.09, 2.55, 10.96], [2.97, 3.92, 11.39], [4.3, 1.4, 11.56], [0.87, 2.06, 12.17], [6.39, 6.39, 12.29], [5.47, 3.76, 12.69], [2.57, 0.86, 12.69], [1.24, 4.68, 13.08], [3.76, 6.01, 13.21], [3.07, 2.62, 13.82], [5.6, 1.26, 14.01], [1.39, 0.31, 14.36], [4.25, 4.32, 14.37], [0.44, 2.99, 14.79], [6.01, 5.46, 14.92], [2.52, 4.82, 15.57], [3.95, 0.26, 15.72], [4.8, 3.14, 16.04], [0.73, 5.91, 16.14], [2.2, 2.14, 16.37], [6.62, 1.02, 16.55], [0.28, 4.25, 17.52], [4.8, 5.65, 17.43], [2.01, 6.71, 17.51], [5.96, 2.52, 17.8], [2.87, 3.88, 18.14], [4.06, 1.4, 17.99], [3.25, 9.4, 7.24], [5.69, 8.1, 7.2], [1.37, 7.34, 7.93], [4.32, 11.0, 7.54], [0.6, 10.07, 7.8], [5.71, 12.3, 8.16], [2.71, 11.7, 8.74], [3.89, 7.34, 8.85], [4.86, 9.93, 9.39], [0.84, 12.67, 9.08], [2.16, 9.09, 9.71], [6.52, 7.6, 9.87], [0.32, 11.23, 10.45], [4.65, 12.48, 10.59], [2.03, 13.4, 10.98], [6.09, 9.4, 10.96], [2.97, 10.77, 11.39], [4.3, 8.24, 11.56], [0.87, 8.91, 12.17], [6.39, 13.24, 12.29], [5.47, 10.6, 12.69], [2.57, 7.7, 12.69], [1.25, 11.53, 13.07], [3.76, 12.82, 13.22], [3.12, 9.48, 13.81], [5.64, 8.11, 13.98], [1.41, 7.15, 14.38], [4.29, 11.18, 14.46], [0.49, 9.78, 14.75], [6.08, 12.28, 14.95], [2.44, 11.66, 15.51], [3.92, 7.28, 15.62], [4.93, 10.0, 16.11], [0.74, 12.83, 16.24], [2.26, 9.05, 16.35], [6.62, 7.78, 16.69], [0.44, 10.76, 17.21], [5.35, 12.6, 17.92], [1.98, 13.48, 17.74], [6.01, 9.4, 18.04], [3.18, 10.9, 18.07], [4.31, 8.32, 18.02], [1.29, 3.62, 31.2], [4.05, 5.0, 29.91], [2.0, 2.26, 30.01], [3.69, 3.1, 30.06], [5.79, 4.15, 30.02], [1.33, 3.64, 28.72], [4.09, 5.02, 27.98], [1.35, 3.64, 26.76], [4.77, 3.65, 26.75], [6.45, 4.49, 26.75], [3.09, 2.8, 26.77], [4.08, 5.01, 25.5], [1.35, 3.65, 24.79], [4.1, 5.02, 23.55], [2.04, 2.28, 23.53], [3.72, 3.12, 23.5], [5.83, 4.18, 23.61], [1.28, 3.64, 22.28], [4.28, 5.12, 21.62], [1.47, 3.71, 20.14], [4.91, 3.73, 20.38], [6.57, 4.48, 19.55], [3.19, 2.89, 20.74], [4.07, 5.0, 18.99], [2.66, 0.88, 31.2], [5.42, 2.26, 29.91], [3.37, 13.21, 30.01], [5.06, 0.37, 30.06], [0.31, 1.41, 30.02], [2.7, 0.9, 28.72], [5.46, 2.28, 27.98], [2.71, 0.91, 26.76], [6.14, 0.91, 26.75], [0.97, 1.75, 26.75], [4.46, 0.07, 26.77], [5.45, 2.28, 25.5], [2.72, 0.91, 24.79], [5.47, 2.28, 23.56], [3.4, 13.23, 23.53], [5.09, 0.38, 23.49], [0.36, 1.43, 23.59], [2.66, 0.86, 22.3], [5.68, 2.37, 21.62], [2.86, 1.03, 20.17], [6.32, 0.95, 20.4], [1.13, 1.82, 20.07], [4.59, 0.13, 20.5], [5.52, 2.29, 19.13], [4.03, 11.83, 31.2], [6.79, 13.21, 29.91], [4.74, 10.47, 30.01], [6.43, 11.32, 30.06], [1.68, 12.37, 30.02], [4.07, 11.85, 28.72], [6.83, 13.23, 27.98], [4.08, 11.86, 26.76], [0.66, 11.86, 26.75], [2.34, 12.7, 26.75], [5.82, 11.02, 26.77], [6.82, 13.23, 25.5], [4.09, 11.86, 24.79], [6.84, 13.23, 23.55], [4.77, 10.49, 23.51], [6.45, 11.33, 23.48], [1.73, 12.39, 23.61], [4.01, 11.84, 22.29], [0.16, 13.29, 21.6], [4.23, 11.97, 20.06], [0.77, 11.92, 20.3], [2.44, 12.83, 19.73], [5.91, 11.07, 20.54], [0.01, 13.3, 18.91], [5.4, 9.09, 31.2], [1.32, 10.47, 29.91], [6.11, 7.73, 30.01], [0.95, 8.58, 30.06], [3.05, 9.63, 30.02], [5.44, 9.11, 28.72], [1.36, 10.5, 27.98], [5.45, 9.12, 26.76], [2.03, 9.12, 26.75], [3.71, 9.96, 26.75], [0.35, 8.28, 26.77], [1.34, 10.49, 25.5], [5.46, 9.13, 24.79], [1.35, 10.5, 23.54], [6.14, 7.74, 23.5], [0.97, 8.6, 23.48], [3.09, 9.65, 23.58], [5.4, 9.08, 22.22], [1.47, 10.58, 21.58], [5.58, 9.19, 20.14], [2.07, 9.16, 20.37], [3.78, 10.02, 19.81], [0.41, 8.24, 20.38], [1.52, 10.55, 18.98], [6.77, 6.36, 31.2], [2.68, 7.74, 29.91], [0.63, 5.0, 30.01], [2.32, 5.84, 30.06], [4.42, 6.89, 30.02], [6.81, 6.37, 28.72], [2.72, 7.76, 27.98], [6.82, 6.38, 26.76], [3.4, 6.38, 26.75], [5.08, 7.23, 26.75], [1.72, 5.54, 26.77], [2.71, 7.75, 25.5], [6.83, 6.39, 24.79], [2.72, 7.76, 23.55], [0.65, 5.03, 23.52], [2.34, 5.86, 23.49], [4.46, 6.92, 23.59], [6.77, 6.35, 22.29], [2.85, 7.83, 21.61], [0.13, 6.44, 19.62], [3.47, 6.41, 20.39], [5.15, 7.26, 19.74], [1.72, 5.62, 20.42], [2.69, 7.74, 19.12]], "relaxed_positions_A": [[3.25, 2.55, 7.24], [5.69, 1.26, 7.2], [1.37, 0.5, 7.93], [4.32, 4.15, 7.54], [0.6, 3.22, 7.8], [5.71, 5.45, 8.16], [2.71, 4.86, 8.74], [3.89, 0.49, 8.85], [4.86, 3.08, 9.39], [0.84, 5.83, 9.08], [2.16, 2.25, 9.71], [6.52, 0.75, 9.87], [0.32, 4.38, 10.45], [4.65, 5.63, 10.59], [2.03, 6.55, 10.98], [6.09, 2.55, 10.96], [2.97, 3.92, 11.39], [4.3, 1.4, 11.56], [0.87, 2.06, 12.17], [6.39, 6.39, 12.29], [5.47, 3.76, 12.69], [2.57, 0.86, 12.69], [1.25, 4.68, 13.1], [3.76, 5.99, 13.21], [3.06, 2.61, 13.85], [5.61, 1.24, 14.04], [1.41, 0.32, 14.4], [4.24, 4.31, 14.38], [0.46, 2.98, 14.82], [6.01, 5.45, 14.93], [2.53, 4.81, 15.64], [3.98, 0.26, 15.75], [4.82, 3.11, 16.05], [0.75, 5.89, 16.16], [2.2, 2.15, 16.43], [6.67, 1.0, 16.59], [0.31, 4.21, 17.53], [4.81, 5.65, 17.43], [2.0, 6.74, 17.57], [6.0, 2.52, 17.83], [2.89, 3.9, 18.2], [4.05, 1.4, 18.05], [3.25, 9.4, 7.24], [5.69, 8.1, 7.2], [1.37, 7.34, 7.93], [4.32, 11.0, 7.54], [0.6, 10.07, 7.8], [5.71, 12.3, 8.16], [2.71, 11.7, 8.74], [3.89, 7.34, 8.85], [4.86, 9.93, 9.39], [0.84, 12.67, 9.08], [2.16, 9.09, 9.71], [6.52, 7.6, 9.87], [0.32, 11.23, 10.45], [4.65, 12.48, 10.59], [2.03, 13.4, 10.98], [6.09, 9.4, 10.96], [2.97, 10.77, 11.39], [4.3, 8.24, 11.56], [0.87, 8.91, 12.17], [6.39, 13.24, 12.29], [5.47, 10.6, 12.69], [2.57, 7.7, 12.69], [1.25, 11.53, 13.08], [3.76, 12.8, 13.25], [3.13, 9.47, 13.84], [5.64, 8.08, 14.01], [1.43, 7.14, 14.42], [4.31, 11.19, 14.5], [0.52, 9.76, 14.75], [6.16, 12.26, 14.99], [2.44, 11.62, 15.57], [3.93, 7.26, 15.65], [4.93, 9.98, 16.14], [0.83, 12.84, 16.26], [2.29, 9.05, 16.36], [6.66, 7.78, 16.7], [0.4, 10.73, 17.25], [5.32, 12.63, 17.94], [2.08, 13.47, 17.8], [6.02, 9.35, 18.07], [3.18, 10.87, 18.12], [4.28, 8.28, 18.06], [1.3, 3.59, 31.23], [4.06, 4.97, 29.94], [2.0, 2.23, 30.04], [3.69, 3.08, 30.09], [5.79, 4.12, 30.05], [1.34, 3.61, 28.75], [4.1, 4.99, 28.01], [1.35, 3.62, 26.79], [4.77, 3.62, 26.78], [6.45, 4.46, 26.78], [3.09, 2.78, 26.8], [4.08, 4.99, 25.53], [1.35, 3.62, 24.81], [4.11, 4.99, 23.58], [2.04, 2.25, 23.56], [3.74, 3.09, 23.55], [5.84, 4.15, 23.64], [1.29, 3.61, 22.31], [4.32, 5.09, 21.64], [1.51, 3.7, 20.2], [4.93, 3.7, 20.4], [6.63, 4.46, 19.57], [3.22, 2.87, 20.87], [4.11, 5.01, 19.02], [2.67, 0.85, 31.23], [5.43, 2.23, 29.94], [3.37, 13.18, 30.04], [5.06, 0.34, 30.09], [0.31, 1.39, 30.05], [2.71, 0.87, 28.75], [5.47, 2.25, 28.01], [2.72, 0.88, 26.79], [6.14, 0.88, 26.78], [0.98, 1.72, 26.78], [4.46, 0.04, 26.8], [5.45, 2.25, 25.53], [2.72, 0.88, 24.81], [5.48, 2.25, 23.57], [3.41, 13.2, 23.56], [5.1, 0.35, 23.52], [0.36, 1.4, 23.61], [2.66, 0.84, 22.34], [5.73, 2.36, 21.63], [2.89, 1.02, 20.23], [6.33, 0.93, 20.4], [1.15, 1.81, 20.05], [4.59, 0.12, 20.69], [5.56, 2.27, 19.15], [4.04, 11.8, 31.23], [6.8, 13.19, 29.94], [4.74, 10.45, 30.04], [6.43, 11.29, 30.09], [1.68, 12.34, 30.05], [4.08, 11.82, 28.75], [6.84, 13.21, 28.01], [4.09, 11.83, 26.79], [0.66, 11.83, 26.78], [2.35, 12.67, 26.78], [5.83, 10.99, 26.8], [6.82, 13.2, 25.53], [4.09, 11.84, 24.81], [6.84, 13.2, 23.56], [4.77, 10.46, 23.53], [6.46, 11.31, 23.52], [1.73, 12.36, 23.63], [4.0, 11.8, 22.29], [0.18, 13.27, 21.6], [4.26, 11.97, 20.11], [0.75, 11.9, 20.31], [2.43, 12.83, 19.75], [5.9, 11.05, 20.68], [0.04, 13.32, 18.84], [5.41, 9.07, 31.23], [1.32, 10.45, 29.94], [6.11, 7.71, 30.04], [0.95, 8.55, 30.09], [3.05, 9.6, 30.05], [5.44, 9.09, 28.75], [1.36, 10.47, 28.01], [5.46, 9.09, 26.79], [2.03, 9.09, 26.78], [3.72, 9.94, 26.78], [0.35, 8.25, 26.8], [1.35, 10.46, 25.53], [5.46, 9.1, 24.81], [1.35, 10.47, 23.55], [6.15, 7.72, 23.52], [0.98, 8.57, 23.51], [3.09, 9.63, 23.6], [5.4, 9.06, 22.25], [1.51, 10.6, 21.6], [5.61, 9.18, 20.16], [2.1, 9.15, 20.41], [3.81, 10.01, 19.74], [0.42, 8.22, 20.55], [1.53, 10.51, 18.99], [6.78, 6.33, 31.23], [2.69, 7.71, 29.94], [0.64, 4.97, 30.04], [2.32, 5.82, 30.09], [4.42, 6.86, 30.05], [6.81, 6.35, 28.75], [2.73, 7.73, 28.01], [6.83, 6.36, 26.79], [3.4, 6.36, 26.78], [5.08, 7.2, 26.78], [1.72, 5.51, 26.8], [2.72, 7.72, 25.53], [6.83, 6.36, 24.81], [2.73, 7.73, 23.58], [0.66, 5.0, 23.54], [2.36, 5.83, 23.52], [4.46, 6.89, 23.62], [6.75, 6.32, 22.29], [2.88, 7.81, 21.65], [0.17, 6.42, 19.81], [3.51, 6.4, 20.44], [5.19, 7.25, 19.71], [1.78, 5.59, 20.56], [2.7, 7.71, 19.19]], "largest_force_eV_per_A": 0.07}, "run_times": ["structure search with the learned potential PET-MAD and D3 (204 atoms): 860 s on 16 vCPUs (AMD EPYC).", "r²SCAN+rVV10 relaxation of a slab in our DFT code, 7 runs (84 to 204 atoms): 114 to 1,317 s each on 16 vCPUs (Intel Xeon).", "r²SCAN+rVV10 single point of a slab in our DFT code, 7 runs (84 to 204 atoms): 44 to 661 s each on 16 vCPUs (Intel Xeon)."]}